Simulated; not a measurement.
{"property": "hyperfine couplings of a paramagnetic defect, as ESR and ENDOR would see them", "host": "bixbyite In₂O₃", "formula": "In2O3", "defect": "Ca on a site of In", "symbol": "Ca_In", "charge": 1, "spin_S": "1", "lies_on": "site 1 of In's 2 kinds (6 O at a mean 2.18 Å in the crystal)", "method": "Every coupling is calculated by DFT, and not measured, in the plane-wave PAW program VASP 6.6.1 (a patched build), with the tensors as in Szász, Hornos, Marsman and Gali (Phys. Rev. B 88, 075202). Each is under its method's name: the screened hybrid HSE06; DD-PBE0, an unscreened hybrid with a share of 1/ε∞ = 0.232 of exact exchange (with ε∞ from r²SCAN in our DFT code); the meta-GGA r²SCAN; or the GGA PBEsol. With less exact exchange a trapped carrier tends to spread further. The cell has 160 sites, on r²SCAN's lattice from our DFT code, with the Γ point alone, a cutoff of 400 eV and the PAW files Ca_sv_GW, In_d and O. The starting structure and the spin came from an earlier search over sites, shapes and spins, in r²SCAN and HSE06 in our DFT code. HSE06 relaxed it at that spin, aiming at forces under 0.05 eV/Å. Each method was then made self-consistent at that one structure and spin, from HSE06's orbitals. The contact term includes VASP's perturbative term for the core's polarisation at O, which VASP finds with a GGA's potential in every method. It leaves out the frozen core's polarisation at Ca and In. No zero-field splitting is given, since this method can't give one for spins on heavier atoms or on separate anions. The calculation is scalar-relativistic, with no spin–orbit coupling, and so has no g shift and no orbital term. It has no vibrations either. Nuclear spins, moments and abundances are from EasySpin's table, after Stone (IAEA INDC(NDS)-0658 and 0650).", "lab_check": "For nuclei other than transition-metal guests' own, the method passed its check against 73 measured couplings of 45 centres: HSE06's median error in a coupling's size was 7%, with 65 within 30%. DD-PBE0's was 7%, r²SCAN's 10% and PBEsol's 19%. HSE06's median error in 16 measured quadrupole couplings' sizes was 8%, and 58 of 71 centres had the point group of their source's model. Signs weren't checked, and many of the measured values were read from abstracts or from others' tables. Another 8 measured centres have no finished calculation.", "known_error": "In tests in HSE06 on a few centres, the largest coupling of the atom with the most spin changed by up to 7% in a cell twice as large (5 centres, in SiC, AlN, Si₃N₄ and HfO₂), by up to 3% with a higher cutoff and finer grids (9 centres), and by under 1% when relaxed further (10). In the first two of those tests, weaker couplings changed by up to 11% and 6%. All of those were at the Γ point. For five more centres in smaller cells of InGaZnO₄, In₂O₃ and ZnO, three of them at a mean-value point, the higher cutoff and finer grids changed none by over 4%. In narrower gaps the spin reaches further, and the errors are larger: for Se⁺ in Si, in PBEsol, 512 sites on a mesh changed the nearest Si's coupling by about 20%, and a weaker one by over a factor of two. Each PAW file was tested on a few small radicals or free ions, against all-electron X2C in PySCF in the same functional, with the coupling's operator by our own code. Each isotope below has VASP's error in a for the worst test with s-like spin, and for the worst with pure p or d spin, whose a comes from polarisation alone, where there was such a test. Those errors are percentages of the all-electron HSE06 value, and a positive one lies on the side away from zero. With p or d spin, much of r²SCAN's and PBEsol's difference from HSE06 in a is this error in the core's treatment, so b and the atoms' spins compare the functionals more fairly. The field gradients weren't tested in that way. Quadrupole couplings of B, Zn, Ga, Ge and In may be somewhat off. Searching 61 defects again, with three times the random moves, found a lower state at 7 of their 183 stable charges (4%).", "definitions": "Couplings are for H = S·A·I, with the state's whole spin S, and include the sign of the isotope's magnetic moment. The isotropic part a is the contact term. The axial part b is half of the dipolar principal value of largest size, so an axial tensor has a + 2b along its axis and a − b across it. At g = 2, 28.0 MHz splits a line by 1 mT. Vzz is the electric field gradient's principal value of largest size, and η is |Vxx − Vyy|/|Vzz|. In the methods other than HSE06, b and Vzz are from the principal values whose axes lie nearest to HSE06's. An atom's spin is the net spin, in electrons, of all the space that is nearer to it than to any other atom, so a vacancy's is shared among its neighbours. The parts by angular momentum are those within its PAW sphere, which misses much of a diffuse orbital and can take in some of a neighbour's. Places are in Å from the defect's middle. They and the axes are in the Cartesian frame of the primitive cell below. A small v is a vacancy.", "notes": ["The search met a lower state, at this charge or another, in which the host had rearranged further or another defect had formed. That state wasn't taken as a start."], "structure_in_HSE06": {"in_words": "One Ca lies on a 6-fold site of In, with 6 O at 2.28 to 2.37 Å.", "atoms_as_element_x_y_z_spin": ["Ca 0.00 0.00 0.00 -0.01", "O 1.09 1.49 1.34 0.02", "O -1.09 -1.49 -1.34 0.02", "O -1.50 1.40 -1.07 0.00", "O 1.50 -1.40 1.07 0.00", "O -1.30 -1.00 1.71 0.76", "O 1.30 1.00 -1.72 0.76"]}, "spin_on_all_atoms_by_element": {"HSE06": {"Ca": -0.01, "In": -0.06, "O": 2.07}, "DD-PBE0": {"Ca": -0.01, "In": -0.06, "O": 2.06}, "r²SCAN": {"Ca": -0.01, "In": -0.06, "O": 2.06}, "PBEsol": {"Ca": -0.01, "In": -0.03, "O": 2.04}}, "isotopes": {"⁴³Ca": {"I": "7/2", "γ/2π_MHz/T": -2.869, "Q_barn": -0.0408, "natural_abundance_percent": 0.135, "tests_on_radicals": {"with s-like spin": {"all_electron_a_in_HSE06_MHz": -299, "VASP's_error_percent": {"HSE06": 2, "r²SCAN": 3, "PBEsol": 3}}, "VASP's_error_in_b_in_HSE06_percent": -3}}, "¹⁷O": {"I": "5/2", "γ/2π_MHz/T": -5.774, "Q_barn": -0.0256, "natural_abundance_percent": 0.038, "tests_on_radicals": {"with s-like spin": {"all_electron_a_in_HSE06_MHz": -275, "VASP's_error_percent": {"HSE06": 3, "r²SCAN": 15, "PBEsol": 6}}, "with pure p spin": {"all_electron_a_in_HSE06_MHz": -58.8, "VASP's_error_percent": {"HSE06": 5, "r²SCAN": 69, "PBEsol": 19}}, "VASP's_error_in_b_in_HSE06_percent": 2}}, "¹¹⁵In": {"I": "9/2", "γ/2π_MHz/T": 9.386, "Q_barn": 0.77, "natural_abundance_percent": 95.71, "tests_on_radicals": {"with s-like spin": {"all_electron_a_in_HSE06_MHz": 3007, "VASP's_error_percent": {"HSE06": -3, "r²SCAN": 0, "PBEsol": 1}}, "with pure p spin": {"all_electron_a_in_HSE06_MHz": -489, "VASP's_error_percent": {"HSE06": -3, "r²SCAN": 2, "PBEsol": -2}}, "VASP's_error_in_b_in_HSE06_percent": 0}}}, "about_the_shells": "No symmetry was imposed on the runs. The approximate point group has those of the crystal's operations that keep the nearby atoms within 0.07 Å (0.2 Å in a flexible network, if its bonds match), and the main spins and their couplings within 15%, in HSE06 or on a mesh if one was run. Spins and tensors are averaged over it, since the supercell and its k-point often have less symmetry than the defect. Where they split like nuclei by more than that, the group found is too low. A shell is the nuclei of one element that lie about as far from the defect's middle and whose principal values match within about 5% of the largest, by symmetry or by chance. Its values are their mean, and its place, neighbours and axis are those of one of them. Only the defect's own atoms, those with the most spin and the most strongly coupled are given, and none that lies nearly as close to the defect's image in the next cell. The values are for one frozen structure, whose spin can be gathered on fewer atoms than ESR finds. A real centre that hops or tunnels between like distortions shows their average, and one on another of the host's sites may differ.", "approximate_point_group": "Ci", "shells": [{"nucleus": "⁴³Ca", "count": 1, "role": "the defect's own", "place_Å": "0.00 0.00 0.00", "from_the_nearest_atom_with_the_most_spin_Å": 2.37, "neighbours": "6 O at 2.28 to 2.37 Å", "spin_on_each_atom": {"HSE06": -0.006, "DD-PBE0": -0.006, "r²SCAN": -0.007, "PBEsol": -0.005}, "spin_in_its_sphere_in_HSE06": {"s": -0.002, "d": -0.004}, "isotropic_a_MHz": {"HSE06": 2.31, "DD-PBE0": 2.27, "r²SCAN": 2.43, "PBEsol": 1.76}, "axial_b_MHz": {"HSE06": -0.2, "DD-PBE0": -0.2, "r²SCAN": -0.14, "PBEsol": -0.16}, "principal_values_in_HSE06_MHz": [2.57, 2.45, 1.9], "axis_of_b_in_HSE06": "-0.50 -0.22 0.84", "quadrupole_coupling_eQVzz/h_MHz": {"HSE06": -4.75, "DD-PBE0": -4.72, "r²SCAN": -4.42, "PBEsol": -4.03}, "η_in_HSE06": 0.54}, {"nucleus": "¹⁷O", "count": 2, "role": "the one with the most spin in HSE06", "place_Å": "-1.30 -1.00 1.71", "neighbours": "2 In at 2.15 to 2.23 Å and 1 Ca at 2.37 Å", "spin_on_each_atom": {"HSE06": 0.757, "DD-PBE0": 0.747, "r²SCAN": 0.63, "PBEsol": 0.495}, "spin_in_its_sphere_in_HSE06": {"s": 0.011, "p": 0.617}, "isotropic_a_MHz": {"HSE06": -19.9, "DD-PBE0": -18.9, "r²SCAN": -37.3, "PBEsol": -9.36}, "core's_part_of_a_in_HSE06_MHz": 48.9, "axial_b_MHz": {"HSE06": -56.9, "DD-PBE0": -56.3, "r²SCAN": -48.1, "PBEsol": -36.4}, "principal_values_in_HSE06_MHz": [-134, 37.5, 36.5], "axis_of_b_in_HSE06": "0.39 0.75 0.54", "quadrupole_coupling_eQVzz/h_MHz": {"HSE06": -13.4, "DD-PBE0": -13.2, "r²SCAN": -10.9, "PBEsol": -7.86}, "η_in_HSE06": 0.3}, {"nucleus": "¹¹⁵In", "count": 2, "place_Å": "-2.61 -2.26 -0.08", "from_the_nearest_atom_with_the_most_spin_Å": 2.55, "neighbours": "5 O at 2.08 to 2.21 Å", "spin_on_each_atom": {"HSE06": -0.007, "DD-PBE0": -0.007, "r²SCAN": -0.006, "PBEsol": -0.002}, "spin_in_its_sphere_in_HSE06": {"s": -0.009, "p": -0.008, "d": 0.007}, "isotropic_a_MHz": {"HSE06": -108, "DD-PBE0": -105, "r²SCAN": -97.0, "PBEsol": -59.3}, "axial_b_MHz": {"HSE06": -1.37, "DD-PBE0": -1.36, "r²SCAN": -1.19, "PBEsol": -0.79}, "principal_values_in_HSE06_MHz": [-110, -107, -106], "axis_of_b_in_HSE06": "0.47 -0.18 0.87", "quadrupole_coupling_eQVzz/h_MHz": {"HSE06": 112, "DD-PBE0": 112, "r²SCAN": 101, "PBEsol": 96.5}, "η_in_HSE06": 0.47}, {"nucleus": "¹¹⁵In", "count": 2, "place_Å": "2.98 -0.02 -2.58", "from_the_nearest_atom_with_the_most_spin_Å": 2.15, "neighbours": "6 O at 2.14 to 2.20 Å", "spin_on_each_atom": {"HSE06": -0.009, "DD-PBE0": -0.009, "r²SCAN": -0.009, "PBEsol": -0.006}, "spin_in_its_sphere_in_HSE06": {"s": -0.006, "p": -0.008}, "isotropic_a_MHz": {"HSE06": -77.8, "DD-PBE0": -76.8, "r²SCAN": -75.8, "PBEsol": -60.5}, "axial_b_MHz": {"HSE06": -1.97, "DD-PBE0": -1.97, "r²SCAN": -1.78, "PBEsol": -1.0}, "principal_values_in_HSE06_MHz": [-81.8, -76.3, -75.4], "axis_of_b_in_HSE06": "1.00 0.03 0.04", "quadrupole_coupling_eQVzz/h_MHz": {"HSE06": -79.2, "DD-PBE0": -78.9, "r²SCAN": -76.2, "PBEsol": -83.0}, "η_in_HSE06": 0.55}, {"nucleus": "¹¹⁵In", "count": 2, "place_Å": "0.14 -2.62 2.27", "from_the_nearest_atom_with_the_most_spin_Å": 2.23, "neighbours": "6 O at 2.11 to 2.24 Å", "spin_on_each_atom": {"HSE06": -0.006, "DD-PBE0": -0.006, "r²SCAN": -0.006, "PBEsol": -0.004}, "spin_in_its_sphere_in_HSE06": {"s": -0.003, "p": -0.005, "d": -0.001}, "isotropic_a_MHz": {"HSE06": -34.7, "DD-PBE0": -34.1, "r²SCAN": -34.0, "PBEsol": -34.0}, "axial_b_MHz": {"HSE06": -1.35, "DD-PBE0": -1.34, "r²SCAN": -1.32, "PBEsol": -1.14}, "principal_values_in_HSE06_MHz": [-37.4, -33.8, -32.8], "axis_of_b_in_HSE06": "0.84 -0.34 0.42", "quadrupole_coupling_eQVzz/h_MHz": {"HSE06": 179, "DD-PBE0": 178, "r²SCAN": 159, "PBEsol": 148}, "η_in_HSE06": 0.4}, {"nucleus": "¹¹⁵In", "count": 2, "place_Å": "-2.53 2.20 5.08", "from_the_nearest_atom_with_the_most_spin_Å": 4.81, "neighbours": "6 O at 2.12 to 2.32 Å", "spin_on_each_atom": {"HSE06": -0.001, "DD-PBE0": 0.0, "r²SCAN": 0.0, "PBEsol": 0.002}, "spin_in_its_sphere_in_HSE06": {"s": -0.002, "p": -0.001, "d": 0.002}, "isotropic_a_MHz": {"HSE06": -29.8, "DD-PBE0": -29.9, "r²SCAN": -41.5, "PBEsol": -35.6}, "axial_b_MHz": {"HSE06": 0.68, "DD-PBE0": 0.73, "r²SCAN": 0.95, "PBEsol": 1.26}, "principal_values_in_HSE06_MHz": [-30.6, -30.4, -28.4], "axis_of_b_in_HSE06": "-0.46 0.64 0.61", "quadrupole_coupling_eQVzz/h_MHz": {"HSE06": -91.8, "DD-PBE0": -91.8, "r²SCAN": -88.2, "PBEsol": -89.7}, "η_in_HSE06": 0.81}, {"nucleus": "¹⁷O", "count": 2, "place_Å": "-1.32 0.93 3.57", "from_the_nearest_atom_with_the_most_spin_Å": 2.68, "neighbours": "4 In at 2.14 to 2.32 Å", "spin_on_each_atom": {"HSE06": 0.119, "DD-PBE0": 0.123, "r²SCAN": 0.157, "PBEsol": 0.164}, "spin_in_its_sphere_in_HSE06": {"s": 0.003, "p": 0.111}, "isotropic_a_MHz": {"HSE06": -7.87, "DD-PBE0": -7.48, "r²SCAN": -11.5, "PBEsol": -4.33}, "core's_part_of_a_in_HSE06_MHz": 9.06, "axial_b_MHz": {"HSE06": -10.3, "DD-PBE0": -10.7, "r²SCAN": -13.0, "PBEsol": -12.8}, "principal_values_in_HSE06_MHz": [-28.6, 2.62, 2.33], "axis_of_b_in_HSE06": "-0.07 0.69 0.72", "quadrupole_coupling_eQVzz/h_MHz": {"HSE06": -1.85, "DD-PBE0": -1.89, "r²SCAN": -2.08, "PBEsol": -1.94}, "η_in_HSE06": 0.4}, {"nucleus": "¹⁷O", "count": 2, "place_Å": "-1.40 -3.63 0.99", "from_the_nearest_atom_with_the_most_spin_Å": 2.73, "neighbours": "4 In at 2.12 to 2.25 Å", "spin_on_each_atom": {"HSE06": 0.083, "DD-PBE0": 0.084, "r²SCAN": 0.099, "PBEsol": 0.106}, "spin_in_its_sphere_in_HSE06": {"s": 0.002, "p": 0.076}, "isotropic_a_MHz": {"HSE06": -3.47, "DD-PBE0": -3.2, "r²SCAN": -5.36, "PBEsol": -1.72}, "core's_part_of_a_in_HSE06_MHz": 6.35, "axial_b_MHz": {"HSE06": -7.39, "DD-PBE0": -7.49, "r²SCAN": -8.43, "PBEsol": -8.53}, "principal_values_in_HSE06_MHz": [-18.2, 4.04, 3.78], "axis_of_b_in_HSE06": "-0.07 0.99 0.15", "quadrupole_coupling_eQVzz/h_MHz": {"HSE06": -2.52, "DD-PBE0": -2.52, "r²SCAN": -2.42, "PBEsol": -2.37}, "η_in_HSE06": 0.21}], "agreement_between_methods": {"about": "Each is against HSE06. The overlap is 1 − Σ|s − s′|/Σ(|s| + |s′|) over all atoms, and is 1 where their spins are the same. The counts and the mean are over the shells above that have a principal value of 5 MHz or more in HSE06, and the mean is of the changes' sizes, in the principal value whose axis lies nearest to that of HSE06's largest. DD-PBE0 has nearly HSE06's share of exact exchange in this host, so their agreement is little test.", "DD-PBE0": {"overlap_of_the_atoms'_spins": 0.99, "shells_with_the_same_sign_of_a": "7 of 7", "same_strongest_shell": true, "mean_change_in_the_largest_principal_value_percent": 1}, "r²SCAN": {"overlap_of_the_atoms'_spins": 0.88, "shells_with_the_same_sign_of_a": "7 of 7", "same_strongest_shell": true, "mean_change_in_the_largest_principal_value_percent": 15}, "PBEsol": {"overlap_of_the_atoms'_spins": 0.75, "shells_with_the_same_sign_of_a": "7 of 7", "same_strongest_shell": true, "mean_change_in_the_largest_principal_value_percent": 20}}, "host_crystal": {"space_group": "Ia-3", "primitive_cell_Å": ["5.0785 5.0785 5.0785", "5.0785 -5.0785 -5.0785", "-5.0785 5.0785 -5.0785"], "supercell_matrix": [[-1, 1, 0], [-1, -1, -2], [-1, -2, -1]], "nearest_image_Å": 14.4}, "run_times": ["a rough start in PBEsol or PBEsol+U, an HSE06 relaxation, and the couplings in HSE06 and then in the three other methods, in VASP (160 atoms): 6,300 s on 32 vCPUs (AMD EPYC)."]}